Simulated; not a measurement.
{"step": "C6H6* → CHCHCHCHCHCH*", "abbreviations": {"C6H6": "benzene, C6H6"}, "face": "γ-TiAl(110)", "about": "Part of a network of reactions for the thermal atomic layer deposition of TiAl on itself. The slab was cut from the crystal at rev-vdW-DF2's lattice (a = 2.808, c = 4.064 Å), and is 8.4 Å thick, with its lowest 57% of atoms held and Al outermost. Its indices are those of the usual four-atom cell, whose a is √2 times that one. In rev-vdW-DF2 it had the lowest surface energy, by only 1 to 3%, of 8 endings of 5 low-index faces that aren't polar, each in its smallest cell, at chemical potentials midway between those of the film's equilibria with its two neighbouring solids. In rev-vdW-DF2's tests of this slab with Cl, CO and an adatom, a finer k-mesh than the energies' moved an energy of adsorption by up to 0.02 eV (1.3%), a wider cell (where the site was the same) by 0.02 eV (1.4%), and more held layers by 0.09 eV (6.0%), where the percentages are of those energies' mean size. The film is taken to be this form of the crystal, though it may grow in another, or be amorphous. The clean slab has no moment in rev-vdW-DF2, but r²SCAN+rVV10 has a magnetic state that is 5 meV an atom lower, which isn't used.", "method": "Plane-wave PAW DFT in our DFT code. rev-vdW-DF2 made the structures and vibrations, from starts that learned potentials proposed, and r²SCAN+rVV10, optB88-vdW and RPBE are single points on those structures. optB88-vdW is close kin to rev-vdW-DF2, so their agreement shows little, and RPBE has no dispersion, so it binds large fragments too weakly. A star marks what is adsorbed. Each fragment is alone in its cell on a clean face, where a film that grows is crowded and rough. Energies are electronic, with no zero-point energy unless they say so. The slab is Al48Ti36, with its lowest 48 atoms held, in a cell of 1.37 nm² by 25 Å, with a dipole correction. Its k-mesh is 2×2 shifted for structures and 3×3 for energies, which are extrapolated from a Gaussian smearing of 0.2 eV. Each energy had a search for lower electronic states. rev-vdW-DF2's also tested for a magnet, and the other methods have spin only where it found one. Wavenumbers are with the slab held still, so by the reduced mass the stretch of a bond to one of its atoms is too low, by up to about half where that atom is much the lighter. Reactants and products are each at their lowest found, and apart, from runs that aren't among those timed here. Free molecules and solids were relaxed in rev-vdW-DF2 too, in cells and meshes of their own, and each method has one cutoff for them and the slab. Atoms count as bonded within 1.22 times the sum of their covalent radii plus 0.1 Å, and hollows of different stacking aren't told apart.", "search": "The learned potential PET-MAD began 18 scans and 40 guesses with the bonds half made, and refined the lowest, which it also tried at 24 other places. Another learned potential climbed from 32 copies of the lowest tops. DFT tried 2 of the lowest paths, and a lower one may exist. Moves between sites and conformers are taken to be faster than the step. One calculator jumped between all these structures, which is the likely cause of any warning on its trajectory's energy.", "known_errors": ["Against 15 barriers of small molecules on Ru, Rh, Ir and NiAl, derived from measurements (three are those of functionals that match molecular beams, one of them RPBE), the mean absolute error was 0.41 eV (46% of the mean size) in rev-vdW-DF2, 0.50 (55%) in r²SCAN+rVV10, 0.35 (39%) in optB88-vdW and 0.16 (18%) in RPBE. On average rev-vdW-DF2 put the 7 from the gas 0.56 eV (77%) too low, the 5 splittings on the surface 0.29 eV (31%) too low and the 3 recombinations 0.28 eV (22%) too high. In rev-vdW-DF2, 29 differences between them of over 0.2 eV (0.87 on average) were 58% off, and 86% had the right sign. So rev-vdW-DF2 missed our pass mark (0.2 eV and 25%, with differences under 50% off and 85% right in sign). RPBE met it. Trends between faces are barely tested. No measured case had a halogen, a precursor or a large ligand, or was on Mo or a silicide.", "A random 162 steps were searched again on PET-MAD alone, about three times as hard and from another seed. In rev-vdW-DF2 its top was over 0.1 eV lower (about 14% of a typical barrier) in 24, and that much higher in 11. Only 10 of the lower ones were converged saddles that lead to the products, and those were at most 0.5 eV lower.", "As a test of the program alone, VASP made r²SCAN+rVV10 single points on the same structures for 1099 steps of smaller fragments without spin. Its barriers differed from our DFT code's by a mean 0.004 eV (0.6% of their mean size), and by at most 0.03."], "outcome": "The top is a saddle that was converged on DFT's forces, with a negative curvature along its mode. DFT relaxations from its two sides gave the structures before and after it. Those could stop at 0.05 eV/Å, so either may be a shelf and no true minimum.", "top_above_the_reactants_eV": {"rev-vdW-DF2": 1.31, "r²SCAN+rVV10": 1.33, "optB88-vdW": 1.53, "RPBE": 2.2, "range": "0.89 eV, 56% of their mean size (0.22 eV without RPBE)"}, "top_above_the_free_molecule_eV": {"rev-vdW-DF2": 0.82, "r²SCAN+rVV10": 0.83, "optB88-vdW": 0.97, "RPBE": 2.39, "range": "1.57 eV, 125% of their mean size (0.15 eV without RPBE)", "signs": "agree"}, "reaction_energy_eV": {"rev-vdW-DF2": 0.41, "r²SCAN+rVV10": 0.36, "optB88-vdW": 0.57, "RPBE": 1.31, "range": "0.95 eV, 143% of their mean size (0.21 eV without RPBE)", "signs": "agree"}, "rates": {"about": "By transition-state theory, at kT/h over the highest in free energy of the top and the two sides, with no tunnelling, diffusion or count of equivalent paths. Where two fragments meet, a constant is per site, and is to be multiplied by both coverages. The adsorbate's atoms vibrate harmonically on a rigid slab, with imaginary modes and those under 50 cm⁻¹ raised to that, which understates the entropy of what is loosely bound.", "°C": [200, 300, 400], "forward": {"rev-vdW-DF2_zero_point_change_to_the_top_eV": -0.23, "rev-vdW-DF2_prefactor_over_the_top_at_300_°C_per_s": "2.1e+10", "log10_rate_constant_per_s": {"rev-vdW-DF2": [-1.2, 0.8, 2.3], "r²SCAN+rVV10": [-1.4, 0.6, 2.1], "optB88-vdW": [-3.6, -1.2, 0.6], "RPBE": [-10.8, -7.1, -4.4], "range": [9.6, 7.9, 6.7], "range_without_RPBE": [2.4, 2.0, 1.7]}}, "backward": {"rev-vdW-DF2_zero_point_change_to_the_top_eV": 0.02, "rev-vdW-DF2_prefactor_over_the_top_at_300_°C_per_s": "3.3e+12", "log10_rate_constant_per_s": {"rev-vdW-DF2": [2.7, 4.5, 5.7], "r²SCAN+rVV10": [2.0, 3.8, 5.1], "optB88-vdW": [2.0, 3.8, 5.1], "RPBE": [2.8, 4.5, 5.7], "range": [0.8, 0.7, 0.6], "range_without_RPBE": [0.7, 0.7, 0.6]}}, "from_the_gas": {"about": "Of an ideal gas that is trapped at every collision, and then either leaves or takes this step, on 15 sites a nm².", "collisions_per_site_and_s_at_10_Pa": [9100.0, 8300.0, 7700.0], "log10_chance_per_collision": {"rev-vdW-DF2": [-11.7, -10.4, -9.4], "r²SCAN+rVV10": [-11.7, -10.4, -9.4], "optB88-vdW": [-13.3, -11.7, -10.5], "RPBE": [-28.4, -24.2, -21.1], "range": [16.7, 13.8, 11.7], "range_without_RPBE": [1.6, 1.3, 1.1]}}}, "in_rev-vdW-DF2": {"apart": {"C6H6*": "no bond to the slab", "CHCHCHCHCHCH*": "C to 2 Al and 2 Ti (×2); C to 1 Al and 1 Ti; C to 1 Al; H to 1 Ti"}, "along_the_path": {"before": {"eV_against_the_top_on_the_structures_mesh": -0.45, "parting_C5–C7_Å": 1.53, "bonded": "C to 1 Al (×2); C to 1 Al and 2 Ti (×2); C to 2 Al and 1 Ti"}, "top": {"eV_against_the_top_on_the_structures_mesh": 0.0, "parting_C5–C7_Å": 1.99, "bonded": "C to 1 Al (×2); C to 1 Al and 2 Ti (×2); H to 1 Ti (×2); C to 2 Al and 1 Ti"}, "after": {"eV_against_the_top_on_the_structures_mesh": -0.55, "parting_C5–C7_Å": 2.67, "bonded": "C to 1 Al (×2); C to 1 Al and 2 Ti (×2); H to 1 Ti (×2); C to 2 Al and 1 Ti"}}, "at_the_top": {"bonds_to_the_slab_Å": {"C3–Al(s)": [2.17], "C5–Al(s)": [2.15], "C5–Ti(s)": [2.25, 2.34], "H6–Ti(s)": [2.04], "C7–Al(s)": [2.12, 2.3], "C7–Ti(s)": [2.25], "C9–Al(s)": [2.29], "C9–Ti(s)": [2.36, 2.5], "H10–Ti(s)": [2.14], "C11–Al(s)": [2.13]}, "own_bonds_Å": {"C1–C3": 1.41, "C3–C5": 1.48, "C5–H6": 1.15, "C7–C9": 1.51, "C1–C11": 1.4, "C9–C11": 1.51}, "bader_charge_e": -3.1, "bader_charges_e": {"C1": -0.04, "C3": -0.34, "C5": -0.8, "C7": -1.02, "C9": -0.56, "C11": -0.41}, "work_function_eV": {"clean": 4.29, "with_it": 3.81}, "d_band_centre_of_the_bonded_atoms_when_clean_eV": 1.13, "largest_move_of_a_slab_atom_Å": 0.44, "wavenumbers_cm-1": "441i 148 176 226 257 289 330 421 465 477 508 597 695 727 800 813 824 885 929 943 978 1005 1062 1096 1156 1179 1231 1316 1388 1463 2398 2560 2941 3025 3040 3073", "structure_Å": "C1 0.00 0.00 2.49; H2 0.61 -0.03 3.39; C3 -0.39 -1.23 1.92; H4 -0.31 -2.12 2.55; C5 -1.22 -1.33 0.70; H6 -1.80 -2.31 0.81; C7 -2.42 0.24 0.91; H8 -2.66 -0.09 1.94; C9 -1.38 1.33 0.85; H10 -1.81 2.38 0.88; C11 -0.33 1.25 1.94; H12 -0.15 2.14 2.54; Al(s) 0.85 -1.43 0.14; Ti(s) -1.50 -2.69 -1.18; Ti(s) -1.44 0.00 -1.10; Al(s) -3.87 -1.26 -0.06; Al(s) -3.97 1.40 0.05; Ti(s) -1.48 2.75 -1.21; Al(s) 0.81 1.44 0.15"}}, "notes": ["In RPBE the reactant lies above the free molecule at this structure, so that method's rates here mean little.", "No barrier was sought between the gas and its adsorbed state."], "run_times": ["a search for a fragment's poses with the learned potential PET-MAD (96 atoms): 751 s on 16 vCPUs (Intel Xeon).", "a search for a step's saddles with the learned potential PET-MAD (96 atoms): 1,072 s on 16 vCPUs (Intel Xeon).", "rev-vdW-DF2 search for a saddle and its ends in our DFT code, with the learned potential PET-MAD choosing the steps (96 atoms): 2,135 s on 16 vCPUs (Intel Xeon).", "rev-vdW-DF2 relaxation of a slab in our DFT code (84 atoms): 24 s on 16 vCPUs (AMD EPYC).", "rev-vdW-DF2 single point on a slab in our DFT code, with a search for lower electronic states, 3 runs (84 to 96 atoms): 22 to 367 s each on 16 vCPUs (AMD EPYC).", "r²SCAN+rVV10 single point on a slab in our DFT code, with a search for lower electronic states, 2 runs (84 to 96 atoms): 85 to 131 s each on 16 vCPUs (AMD EPYC).", "optB88-vdW single point on a slab in our DFT code, with a search for lower electronic states, 2 runs (84 to 96 atoms): 35 to 154 s each on 16 vCPUs (AMD EPYC, Intel Xeon).", "RPBE single point on a slab in our DFT code, with a search for lower electronic states, 2 runs (84 to 96 atoms): 26 to 37 s each on 16 vCPUs (AMD EPYC).", "searches for saddles and their ends with a learned potential, and not DFT (96 atoms): 9 s on one shared H100.", "rev-vdW-DF2 force constants of an adsorbate by finite differences in our DFT code, 2 runs (96 atoms): 524 to 818 s each on 16 vCPUs (AMD EPYC)."]}